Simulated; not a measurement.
{"formula": "Ag3Ni2PtO6", "space_group": "C2/m", "property": "orbital make-up of the electronic states", "method": {"name": "r²SCAN+U (U = 2.4 eV on Ni), with Löwdin's projections of the states", "program": "our DFT code", "known_error": "In our tests on eleven compounds of Cr to Ni, VASP's U, which acts on other orbitals than our DFT code's, gave the d states 1 to 9 points more of the valence edge, in one made the lowest empty state another band's, and moved the d states' centre up by up to 0.4 eV and the anion's p down by up to 0.6 in the five where those were compared, while another choice of orbitals often changes a share by 10 to 60% of itself."}, "notes": ["Our DFT code projects the states on free atoms' orbitals, made orthogonal by Löwdin's method, and our own script averages over energy, so counts and shares are approximate.", "A shell's centre is the mean energy of the middle 80% of its filled states, over all its element's atoms, and its marks are the means around their 10% and 90% points. Its count includes its share of the bonds, so a formally empty shell has one too.", "What a shell has below the lowest energy that is counted, as in the 2s bands of N, O and F, is left out, so its count can be short.", "Energies are from the Fermi level, and states are counted down to −12 eV. A shell may have gaps between its marks, so its centre is a mean and needn't be a level. Weight in a distant band can pull a mark far out, and the centre too.", "The U lowers the filled states of the shell that it acts on and raises the empty ones, so these figures depend on its size.", "Densities of states are of both spins, and are converged to about 5%, except beside narrow peaks and in dips. Those at the Fermi level are averaged over about 0.1 eV, so beside a steep edge they take in its tail.", "The rest of the states lies in shells that aren't named, such as most elements' outer s, or in no orbital, as between the atoms. Most metals' empty p shells aren't projected on, so their neighbours' counts and shares take in part of that weight.", "These states are calculated without spin–orbit coupling, which would split Pt 5d.", "The remaining notes are on the crystal's structure and ground state.", "r²SCAN+U can choose the wrong magnetic order, or give one to a crystal that really has none."], "caution": "The crystal's structure or ground state is in some doubt; see the notes after the results.", "structure": {"cell": {"a": 5.262, "b": 9.103, "c": 6.412, "beta": 105.9}, "sites": [["Ag", "2a", 0, 0, 0], ["Ag", "4g", 0, 0.3372, 0], ["Ni", "4h", 0, 0.1669, 0.5], ["Pt", "2d", 0, 0.5, 0.5], ["O", "4i", 0.1164, 0, 0.336], ["O", "8j", 0.1092, 0.335, 0.3354]], "relaxed_in": "r²SCAN+U (U = 2.4 eV on Ni)", "starting_structure": "a guess, made by putting other elements into another crystal's structure, and relaxing or resizing it with learned potentials"}, "values": {"filled_shells": {"Ag 4d": {"electrons_per_atom": 9.7, "centre_eV": -3.6, "lower_mark_eV": -5.2, "upper_mark_eV": -2.0}, "Ni 3d": {"electrons_per_atom": 8.2, "centre_eV": -2.93, "lower_mark_eV": -5.8, "upper_mark_eV": -1.3}, "Pt 5d": {"electrons_per_atom": 7.6, "centre_eV": -3.93, "lower_mark_eV": -7.0, "upper_mark_eV": -0.8}, "O 2p": {"electrons_per_atom": 5.0, "centre_eV": -3.93, "lower_mark_eV": -6.8, "upper_mark_eV": -0.9}}, "states_at_the_fermi_level_per_eV_per_atom": 0.44, "mean_states_per_eV_per_atom_in_ranges_from_the_fermi_level": {"−1.5 to 0 eV": 0.68, "−0.3 to 0 eV": 0.47, "0 to 0.3 eV": 0.27, "0 to 1.5 eV": 0.056}, "shares_at_the_fermi_level_percent": {"O 2p": 55, "Ni 3d": 16, "Ag 4d": 12, "Pt 5d": 11, "the rest": 6}, "states_at_the_fermi_level_per_eV_per_atom_of_its_element": {"Ag 4d": 0.22, "Ni 3d": 0.42, "Pt 5d": 0.57, "O 2p": 0.48}}, "ground_state": {"method": "r²SCAN+U", "program": "our DFT code", "energy_above_hull_meV_per_atom": 0, "magnetic_order": "ferromagnetic"}, "notes_on_the_results": {"notes": ["Within 1.5 eV of the Fermi level the density of states, per eV and atom and averaged over about 0.1 eV, is highest (1.00) at −1.45 eV. Within 1.5 eV of the Fermi level it is lowest (0.000) at +1.10 eV.", "The remaining notes are on the crystal's structure and ground state.", "The electrons with a U may settle in several states, and this is the lowest that a search found in this cell.", "The ground state's Fermi level lies about 0.5 eV below a gap of about 1.3 eV, with 1 hole between them for every 12 atoms.", "The crystal comes out as a metal with its U, which suits insulators: a U favours moments, and an order of charges or orbitals that would open a gap can be missed."]}, "run_times": {"this_property": ["Our DFT code, r²SCAN+U single point with density of states (12 atoms, 384 k-points, 2,475-point k-mesh for the density of states, spin-polarised): 93 s on 16 vCPUs (AMD EPYC)."]}}